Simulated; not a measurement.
{"series": "Ions by the loss of X from Al(AsH3)X3, in the gas", "what_changes": "the ligand X", "about": "These values are gathered from the members' own records, and the series may have further members that aren't given here. A pair of members is compared in the methods that have both. The methods disagree on it if two put it in opposite orders, each by more than any stated margin, and it's otherwise too close to tell if one is within that margin. Signs are counted likewise. A percentage is null where the mean size is within the margin. Agreement between methods doesn't show that they're right.", "quantities": [{"quantity": "the threshold at 0 K of dissociative attachment, with the electron on what is lost, in eV"}, {"quantity": "the threshold at 0 K of dissociative ionisation, in eV", "methods_and_checks": ["A threshold is the least energy that an electron has to bring for the parts at rest, with no barrier or resonance calculated, and a negative one means that the step gives out energy. Single points in PySCF, in a triple-zeta basis with diffuse functions (quadruple zeta for CCSD(T)), on ωB97X-D3(BJ) structures, with a shared spin–orbit shift and, unless the value is vertical, zero-point energy. A member may never have been made. Each ion has the lowest form that any start reached. Other isomers weren't searched for, and may lie lower. The check that follows covers only the members that are marked as within it. On 16 measured thresholds of dissociative ionisation (of halomethanes, three hydrides and three carbonyls), ωB97M-V is off by a mean of 0.25 eV (2.1%), which passes the limit of 3% that was set beforehand, as do its trends."], "members": [{"member": "e⁻ + AlH3(AsH3) → AlH2(AsH3)⁺ + H + 2 e⁻ (X = H)", "ωB97M-V": 9.5, "PBE0-D3(BJ)": 9.42, "r²SCAN-D4": 9.52, "B2GP-PLYP-D3(BJ)": 9.38, "CCSD(T)": 9.51}, {"member": "e⁻ + AlMe3(AsH3) → AlMe2(AsH3)⁺ + CH3 + 2 e⁻ (X = Me)", "ωB97M-V": 8.83, "PBE0-D3(BJ)": 8.73, "r²SCAN-D4": 8.65, "B2GP-PLYP-D3(BJ)": 8.72, "CCSD(T)": 8.84}, {"member": "e⁻ + AlCl3(AsH3) → AlCl2(AsH3)⁺ + Cl + 2 e⁻ (X = Cl)", "ωB97M-V": 11.48, "PBE0-D3(BJ)": 11.44, "r²SCAN-D4": 11.5, "B2GP-PLYP-D3(BJ)": 11.41, "CCSD(T)": 11.46}], "agreement": {"margin": 0.05, "all methods": {"on_each_member's_sign": {"agree": 3, "disagree": 0}, "on_each_pair's_order": {"agree": 3, "disagree": 0}}, "PBE0-D3(BJ) against ωB97M-V": {"on_each_member's_sign": {"agree": 3, "disagree": 0}, "on_each_pair's_order": {"agree": 3, "disagree": 0}, "mean_difference": -0.0733, "mean_absolute_difference_as_percent_of_the_mean_size": 0.7, "mean_absolute_difference_in_changes_between_members_as_percent_of_their_mean_size": 2.3}, "r²SCAN-D4 against ωB97M-V": {"on_each_member's_sign": {"agree": 3, "disagree": 0}, "on_each_pair's_order": {"agree": 3, "disagree": 0}, "mean_difference": -0.0467, "mean_absolute_difference_as_percent_of_the_mean_size": 0.7, "mean_absolute_difference_in_changes_between_members_as_percent_of_their_mean_size": 7.5}, "B2GP-PLYP-D3(BJ) against ωB97M-V": {"on_each_member's_sign": {"agree": 3, "disagree": 0}, "on_each_pair's_order": {"agree": 3, "disagree": 0}, "mean_difference": -0.1, "mean_absolute_difference_as_percent_of_the_mean_size": 1.0, "mean_absolute_difference_in_changes_between_members_as_percent_of_their_mean_size": 1.9}, "CCSD(T) against ωB97M-V": {"on_each_member's_sign": {"agree": 3, "disagree": 0}, "on_each_pair's_order": {"agree": 3, "disagree": 0}, "mean_difference": 0.0, "mean_absolute_difference_as_percent_of_the_mean_size": 0.1, "mean_absolute_difference_in_changes_between_members_as_percent_of_their_mean_size": 1.1}}}, {"quantity": "the threshold at 0 K of dissociative attachment, with the electron on what remains, in eV"}]}